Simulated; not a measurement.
{"formula": "TiTa3Nb6", "space_group": "P2_1/m", "property": "relaxed structure and formation energy", "method": {"name": "r²SCAN", "program": "dft", "known_error": "On alloys and other crystals with few anions or none in our tests, it missed measured formation enthalpies by 0.05 eV per atom and volumes by 1.5% on average. Its competing phases and elements may have used any of our builds. Put on one zero, their energies agreed within 0.13 meV per atom in nine of ten, but about one magnetic run in fifty ended in another state."}, "notes": ["A learned potential took the relaxation's first steps, and DFT finished it. No distortion of lower symmetry was looked for, except any that an order of spins or orbitals brings, so the crystal may be unstable against one.", "The values with spin–orbit coupling rest on a further run, with no atom moved and the spins started along c. All the others leave it out.", "The hull is built from a list of measured and predicted phases of these elements, in the same method. Most of those were relaxed by a learned potential and then loosely by DFT, which in a few left the potential's cell as it was.", "In our tests the cohesive energies of 22 transition metals missed by 0.4 eV per atom on average, and a compound carries its elements' errors in proportion.", "The states at the Fermi level are averaged over about 0.1 eV.", "A label such as Ta1 counts that element's sites, in the structure's order.", "The formation energy is relative to ω-Ti (lower in r²SCAN than its usual form), bcc Ta and bcc Nb.", "Our list of phases has no other structure of this formula, so none was compared."], "caution": "Some of these results are doubtful; see the notes after them.", "values": {"formation_energy_eV_per_atom": 0.02, "energy_above_hull_meV_per_atom": 24, "cohesive_energy_eV_per_atom": 6.69, "band_gap_eV": 0.0, "states_at_fermi_level_per_eV_per_atom": 1.36, "unenhanced_sommerfeld_coefficient_mJ_per_K2_per_mol_of_atoms": 3.2, "density_g_per_cm3": 10.63, "volume_Å3_per_atom": 17.93, "magnetic_order": "antiferromagnetic", "kind_of_order_is_decided_in_this_method": false, "net_moment_μB_per_formula_unit": 0.0, "formation_energy_with_spin_orbit_eV_per_atom": 0.018, "band_gap_with_spin_orbit_eV": 0.0, "states_at_fermi_level_with_spin_orbit_per_eV_per_atom": 1.37, "dimensions_of_bonding": 3, "is_polar": false, "nearest_neighbours_Å": {"Nb–Nb": 2.8, "Ta–Nb": 2.81, "Ti–Nb": 2.83}, "neighbours": {"Ti": "10 Nb (8 at 2.83 to 2.93 and 2 at 3.33 Å), 2 Ti at 3.22 Å and 2 Ta at 3.24 and 3.26 Å", "Ta1": "11 Nb (8 at 2.81 to 2.88 and 3 at 3.32 to 3.33 Å) and 3 Ta (2 at 3.28 and 1 at 3.31 Å)", "Ta2": "9 Nb (8 at 2.82 to 2.88 and 1 at 3.35 Å), 1 Ti at 3.26 Å and 4 Ta (2 at 3.30 and 2 at 3.31 Å)", "Ta3": "8 Nb at 2.83 to 2.89 Å, 1 Ti at 3.24 Å and 5 Ta (2 at 3.28, 2 at 3.30 and 1 at 3.31 Å)", "Nb1 and Nb4": "4 Ta at 2.81 to 2.87 Å, 3 Ti at 2.83 to 2.87 Å and 7 Nb (1 at 2.80 to 2.84 and 6 at 3.27 to 3.35 Å)", "Nb2": "5 Ta at 2.82 to 2.89 Å, 8 Nb (2 at 2.86 and 6 at 3.27 to 3.30 Å) and 1 Ti at 2.93 Å", "Nb3": "7 Ta at 2.84 to 2.89 Å and 7 Nb (1 at 2.87 and 6 at 3.28 to 3.33 Å)", "Nb5": "8 Nb at 2.80 to 2.87 Å, 4 Ta (1 at 3.32, 2 at 3.33 and 1 at 3.35 Å) and 2 Ti at 3.33 Å", "Nb6": "9 Nb (3 at 2.83 to 2.85 and 6 at 3.26 to 3.31 Å), 4 Ta (3 at 2.87 and 1 at 2.88 Å) and 1 Ti at 2.91 Å"}, "lowest_mixture_of_other_formulas": [{"formula": "Ta2Nb3", "space_group": "C2/m", "share_of_atoms": 0.618, "formation_energy_eV_per_atom": -0.005, "structure_is_by_analogy": true}, {"formula": "Ta3Nb13", "space_group": "Amm2", "share_of_atoms": 0.282, "formation_energy_eV_per_atom": -0.003, "structure_is_from": "Alexandria"}, {"formula": "Ti", "share_of_atoms": 0.1}], "energy_above_that_mixture_meV_per_atom": 24}, "structure": {"cell": {"a": 8.109, "b": 4.667, "c": 9.867, "beta": 106.13}, "sites": [["Ti", "2e", 0.0452, 0.25, 0.404], ["Ta", "2e", 0.2544, 0.25, 0.9988], ["Ta", "2e", 0.4434, 0.25, 0.5976], ["Ta", "2e", 0.6548, 0.25, 0.2021], ["Nb", "2e", 0.149, 0.25, 0.7023], ["Nb", "2e", 0.3507, 0.25, 0.3002], ["Nb", "2e", 0.5494, 0.25, 0.8972], ["Nb", "2e", 0.7485, 0.25, 0.5042], ["Nb", "2e", 0.8509, 0.25, 0.7991], ["Nb", "2e", 0.9513, 0.25, 0.0976]], "relaxed_in": "r²SCAN", "before_relaxation": {"source": "a calculated one from the Alexandria database", "space_group": "P2_1/m", "cell": {"a": 8.087, "b": 4.715, "c": 9.878, "beta": 105.95}, "sites": [["Ti", "2e", 0.0472, 0.25, 0.4019], ["Ta", "2e", 0.2539, 0.25, 0.9999], ["Ta", "2e", 0.4435, 0.25, 0.5971], ["Ta", "2e", 0.6549, 0.25, 0.2023], ["Nb", "2e", 0.1481, 0.25, 0.7014], ["Nb", "2e", 0.3517, 0.25, 0.3011], ["Nb", "2e", 0.5484, 0.25, 0.8975], ["Nb", "2e", 0.7509, 0.25, 0.5035], ["Nb", "2e", 0.8503, 0.25, 0.7989], ["Nb", "2e", 0.9504, 0.25, 0.098]]}}, "notes_on_the_results": {"notes": ["The relaxed crystal is itself among the listed phases, one from Alexandria.", "The magnetic order is undecided, since the lowest states are too close to rank with confidence. DFT often gives a metal weak moments that the real one lacks, so this one's may not be real."]}, "run_times": {"relaxation_and_ground_state": ["The learned potential PET-MAD, first guess at the structure, which DFT may not use (20 atoms): 16 s on 4 vCPUs (AMD EPYC).", "r²SCAN single point, 2 runs (20 atoms, 32 k-points, spin-polarised): 59 to 62 s each on 4 vCPUs (Intel Xeon).", "r²SCAN single point, 18 runs: from 9 s (20 atoms, 120 k-points, light settings) to 88 s (40 atoms, 72 k-points, spin-polarised, light settings) on 16 vCPUs, summing to 11 min.", "r²SCAN relaxation, 3 runs (20 atoms, 120 k-points): from 15 s (2 steps) to 63 s (spin-polarised, 6 steps) on 16 vCPUs (AMD EPYC), summing to 1.9 min.", "r²SCAN single point with band energies (20 atoms, 240 k-points, bands at 193 k-points, spin-polarised): 2.4 min on 16 vCPUs (AMD EPYC).", "r²SCAN single point with density of states (20 atoms, 48 k-points, 384-point k-mesh for the density of states, spin-polarised): 74 s on 16 vCPUs (Intel Xeon).", "r²SCAN+SOC single point with density of states (20 atoms, 48 k-points, 384-point k-mesh for the density of states): 3.4 min on 16 vCPUs (AMD EPYC).", "Together these used 5.4 vCPU-hours."]}}